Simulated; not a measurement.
{"formula": "K2Hg2Te2Se", "space_group": "C2/m", "property": "spin–orbit splittings at the band edges", "method": {"name": "r²SCAN with spin–orbit coupling", "program": "dft", "known_error": "In our tests on 11 semiconductors with no atom heavier than tellurium, r²SCAN's split-off energies were typically 5% under the measured ones (in Carrier and Wei, arXiv:cond-mat/0403409), while its gaps are usually too narrow, and its spin splittings have had only one test against measurement (Sakano et al., arXiv:1205.3005)."}, "notes": ["The bands, and so the gap, were made self-consistent with spin–orbit coupling, with no atom moved.", "The crystal has an inversion, which with time reversal keeps every level twofold, so no band's spins are split.", "Coordinates of k are in the reciprocal axes of the conventional cell.", "The remaining notes are on the crystal's structure and ground state.", "Without spin–orbit coupling, a narrow gap in r²SCAN+rVV10 of a compound of Sb, Te, Hg or Tl can be too wide as well as too narrow.", "With spin–orbit coupling a gap in r²SCAN+rVV10 is usually too narrow, so it needn't be nearer the real one than the gap without."], "structure": {"cell": {"a": 15.144, "b": 4.58, "c": 8.391, "beta": 124.4}, "sites": [["K", "4i", 0.4449, 0, 0.1967], ["Hg", "4i", 0.2007, 0, 0.2974], ["Te", "4i", 0.1739, 0, 0.6359], ["Se", "2a", 0, 0, 0]], "relaxed_in": "r²SCAN+rVV10", "starting_structure": "a calculated one from the Alexandria database"}, "values": {"r²SCAN_gap_without_the_coupling_eV": 0.71, "r²SCAN_gap_with_the_coupling_eV": 0.58, "valence_top_at": "Γ", "conduction_bottom_at": "near k = (0.77, 0, 0.21)", "valence_split_off_energy_eV": 0.52, "valence_spin_splitting_meV": 0, "valence_spin_splitting_coefficient_α_eV_Å": 0, "conduction_spin_splitting_meV": 0, "conduction_spin_splitting_coefficient_α_eV_Å": 0}, "ground_state": {"method": "r²SCAN+rVV10", "program": "dft", "energy_above_hull_meV_per_atom": 45, "magnetic_order": "none"}, "notes_on_the_results": {"notes": ["Without the coupling, the valence edge at Γ has three levels within 195 meV. With it, the second pair of levels there lies 84 meV lower than the first, and the third 583 meV lower. That fits one threefold level which the crystal field has split, with a split-off energy of 519 meV, though the levels' orbitals weren't examined.", "Without the coupling, the conduction edge isn't a threefold level that lies clear of the other bands, so it gets no split-off energy."]}, "run_times": {"this_property": ["r²SCAN single point, 2 runs (7 atoms): 9 s (45 k-points) and 26 s (189 k-points) on 4 vCPUs (Intel Xeon).", "r²SCAN single point with band energies (7 atoms, 108 k-points, bands at 169 k-points): 13 s on 16 vCPUs (Intel Xeon).", "r²SCAN single point with band energies, 2 runs (7 atoms, 108 k-points): 19 s (bands at 32 k-points) and 24 s (bands at 30 k-points) on 4 vCPUs (Intel Xeon).", "r²SCAN+SOC single point with band energies (7 atoms, 72 k-points, with a search for the band edges over many further k-points): 16 s on 16 vCPUs (Intel Xeon).", "Together these used 13 vCPU-minutes."]}}